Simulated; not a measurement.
{"formula": "Rb2AcPuTe4", "space_group": "P2/m", "property": "relaxed structure and formation energy", "method": {"name": "r²SCAN+rVV10", "program": "dft", "known_error": "On compounds of Pa to Cm in our tests, with or without rVV10, it missed over 50 measured formation enthalpies by 0.07 to 0.08 eV per atom and 147 volumes by 2.2% on average."}, "notes": ["A learned potential took the relaxation's first steps, and DFT finished it. No distortion of lower symmetry was looked for, except any that an order of spins or orbitals brings, so the crystal may be unstable against one.", "The hull is built from a list of measured and predicted phases of these elements, in the same method. Most of those were relaxed by a learned potential and then loosely by DFT, which in a few left the potential's cell as it was.", "In our tests the cohesive energies of Th to Cm missed by up to 1 eV per atom.", "The density takes Pu's mass number as 244.", "A label such as Rb1 counts that element's sites, in the structure's order.", "The formation energy is relative to bcc Rb, fcc Ac, distorted δ-Pu (not its usual form, antiferromagnetic in r²SCAN+rVV10, unlike the real metal) and trigonal Te.", "Our list of phases has no other structure of this formula, so none was compared.", "A partly filled 5f shell has several states in r²SCAN, and a calculation can end in one that is up to 0.1 eV per atom above the lowest, with another gap and another ranking of the magnetic orders.", "The moments on plutonium are the spins alone, without the orbital moment, which opposes the spin and is usually as large or larger. The real moments on plutonium, and their order, may be quite different, or they may vanish. With five 5f electrons plutonium's real moment is about 1 μB at most, and with six it is zero, so a larger spin here doesn't mean a larger real moment.", "Actinium and plutonium have no stable isotopes, so this crystal is radioactive.", "With moments on an open 5f shell, the gap in r²SCAN+rVV10 was typically one to two thirds of HSE06's in our tests, both without spin–orbit coupling, which may narrow them.", "r²SCAN+rVV10 can choose the wrong magnetic order, or give one to a crystal that really has none."], "structure": {"cell": {"a": 8.169, "b": 4.759, "c": 8.845, "beta": 108.15}, "sites": [["Rb", "1a", 0, 0, 0], ["Rb", "1e", 0.5, 0.5, 0], ["Ac", "1f", 0, 0.5, 0.5], ["Pu", "1g", 0.5, 0, 0.5], ["Te", "2m", 0.2501, 0, 0.714], ["Te", "2n", 0.2771, 0.5, 0.2939]], "relaxed_in": "r²SCAN+rVV10", "before_relaxation": {"source": "a calculated one from the Alexandria database", "space_group": "P2/m", "cell": {"a": 8.254, "b": 4.76, "c": 8.972, "beta": 107.89}, "sites": [["Rb", "1a", 0, 0, 0], ["Rb", "1e", 0.5, 0.5, 0], ["Ac", "1f", 0, 0.5, 0.5], ["Pu", "1g", 0.5, 0, 0.5], ["Te", "2m", 0.2487, 0, 0.7104], ["Te", "2n", 0.2799, 0.5, 0.2992]]}}, "values": {"formation_energy_eV_per_atom": -1.601, "energy_above_hull_meV_per_atom": 7, "cohesive_energy_eV_per_atom": 4.0, "band_gap_eV": 0.94, "gap_is_direct": false, "least_direct_gap_eV": 1.01, "density_g_per_cm3": 5.86, "volume_Å3_per_atom": 40.84, "magnetic_order": "antiferromagnetic", "kind_of_order_is_decided_in_this_method": true, "net_moment_μB_per_formula_unit": 0.0, "dimensions_of_bonding": 3, "is_polar": false, "nearest_neighbours_Å": {"Pu–Te": 3.19, "Ac–Te": 3.32, "Rb–Te": 3.61}, "neighbours": {"Rb1": "6 Te (2 at 3.71 and 4 at 3.73 Å) [RbTe₆ octahedron, angles 79 to 101°]", "Rb2": "6 Te at 3.61 Å [RbTe₆ octahedron, angles 78 to 102°]", "Ac": "6 Te at 3.32 Å [AcTe₆ octahedron, angles 85 to 95°]", "Pu": "6 Te (2 at 3.19 and 4 at 3.20 Å) [PuTe₆ octahedron, angles 84 to 96°]", "Te1": "1 Pu at 3.19 Å, 2 Ac at 3.32 Å and 3 Rb (2 at 3.61 and 1 at 3.71 Å)", "Te2": "2 Pu at 3.20 Å, 1 Ac at 3.32 Å and 3 Rb (1 at 3.61 and 2 at 3.73 Å)"}, "lowest_mixture_of_other_formulas": [{"formula": "RbAcTe2", "space_group": "R-3m", "share_of_atoms": 0.5, "formation_energy_eV_per_atom": -1.763, "structure_is_by_analogy": true}, {"formula": "RbPuTe2", "space_group": "R-3m", "share_of_atoms": 0.5, "formation_energy_eV_per_atom": -1.453, "structure_is_by_analogy": true}], "energy_above_that_mixture_meV_per_atom": 7}, "notes_on_the_results": {"notes": ["Through its 6 Te, Ac shares edges with 2 Ac and 4 Pu. Through its 6 Te, Pu shares edges with 4 Ac and 2 Pu. That count leaves out Rb.", "Its gap is called direct or indirect in the zone of the magnetic cell, which is twice as large as the crystal's primitive cell and folds its bands. Spin–orbit coupling, which is left out, splits the 5f bands of plutonium, and may change the band gap markedly.", "Its bands and formation energy have no values with spin–orbit coupling, since the further runs for that didn't find the crystal's gap again, even without the coupling. In r²SCAN+rVV10 their gaps are 0.79 eV with it and 0.89 eV without it, on their own k-mesh."]}, "run_times": {"relaxation_and_ground_state": ["The learned potential PET-OMat, first guess at the structure, which DFT may not use (8 atoms): 7 s on 4 vCPUs (Intel Xeon).", "r²SCAN+rVV10 single point, 5 runs (8 atoms, spin-polarised): from 75 s to 2.3 min (both of those: 60 k-points, light settings) on 4 vCPUs (Intel Xeon), summing to 10 min.", "r²SCAN+rVV10 single point, 11 runs (spin-polarised): from 33 s (8 atoms, 72 k-points, light settings) to 1.9 min (16 atoms, 30 k-points, light settings) on 16 vCPUs (Intel Xeon), summing to 12 min.", "r²SCAN+rVV10 relaxation, 6 runs (spin-polarised): from 82 s (8 atoms, 128 k-points, 3 steps) to 7.8 min (16 atoms, 64 k-points, 4 steps) on 16 vCPUs, summing to 21 min.", "r²SCAN+rVV10 single point with band energies, 3 runs (16 atoms, spin-polarised): from 2.2 min (24 k-points, bands at 10 k-points) to 4.8 min (64 k-points, bands at 91 k-points) on 16 vCPUs (Intel Xeon), summing to 11 min.", "r²SCAN+rVV10+SOC single point with band energies, 2 runs (16 atoms, 24 k-points): 6.0 min (bands at 10 k-points) and 31 min (with a search for the band edges over many further k-points) on 16 vCPUs (AMD EPYC).", "Together these used 22 vCPU-hours."]}}